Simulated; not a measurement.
{"formula": "YSeF", "space_group": "R-3m", "property": "relaxed structure and formation energy", "method": {"name": "r²SCAN", "program": "dft", "known_error": "On oxides and halides in our tests, it missed measured formation enthalpies by 0.07 eV per atom and volumes by 1% on average. Its competing phases and elements may have used any of our builds. Put on one zero, their energies agreed within 0.13 meV per atom in nine of ten, but about one magnetic run in fifty ended in another state."}, "notes": ["The hull is built from a list of measured and predicted phases of these elements, in the same method. Most of those were relaxed by a learned potential and then loosely by DFT, which in a few left the potential's cell as it was.", "In our tests the cohesive energies of 22 transition metals missed by 0.4 eV per atom on average, and a compound carries its elements' errors in proportion.", "A label such as Y1 counts that element's sites, in the structure's order.", "The formation energy is relative to hcp Y (ferromagnetic in r²SCAN, unlike the real metal; the moments lower that metal by about 40 meV per Y atom), trigonal Se and F₂ molecules.", "The gap in r²SCAN is typically 20 to 30% too narrow, by our tests."], "values": {"formation_energy_eV_per_atom": -3.18, "energy_above_hull_meV_per_atom": 35, "cohesive_energy_eV_per_atom": 5.69, "band_gap_eV": 2.12, "gap_is_direct": false, "least_direct_gap_eV": 2.92, "density_g_per_cm3": 4.88, "volume_Å3_per_atom": 21.2, "magnetic_order": "none", "dimensions_of_bonding": 3, "is_polar": false, "nearest_neighbours_Å": {"Y–F": 2.36, "Y–Se": 2.83}, "neighbours": {"Y1": "6 F at 2.36 Å and 2 Se at 2.87 Å [distorted YF₆Se₂ hexagonal bipyramid]", "Y2": "6 Se at 2.83 Å [YSe₆ octahedron]", "Se": "4 Y (3 at 2.83 and 1 at 2.87 Å)", "F": "3 Y at 2.36 Å"}, "lowest_mixture_of_other_formulas": [{"formula": "Y2Se3", "space_group": "Fddd", "share_of_atoms": 0.556, "formation_energy_eV_per_atom": -2.198, "structure_is_from": "the Materials Project"}, {"formula": "YF3", "space_group": "Pnma", "share_of_atoms": 0.444, "formation_energy_eV_per_atom": -4.486, "structure_is_from": "the Materials Project"}], "energy_above_that_mixture_meV_per_atom": 35}, "measured": ["Measured on YSeF (Pnma): volume 21.28 Å³/atom (diffraction)."], "structure": {"cell": {"a": 4.054, "c": 26.816}, "sites": [["Y", "3a", 0, 0, 0], ["Y", "3b", 0, 0, 0.5], ["Se", "6c", 0, 0, 0.107], ["F", "6c", 0, 0, 0.3226]], "relaxed_in": "r²SCAN", "before_relaxation": {"source": "a calculated one from the Open Quantum Materials Database", "space_group": "R-3m", "cell": {"a": 4.07, "c": 26.382}, "sites": [["Y", "3a", 0, 0, 0], ["Y", "3b", 0, 0, 0.5], ["Se", "6c", 0, 0, 0.1074], ["F", "6c", 0, 0, 0.3324]]}}, "notes_on_the_results": {"notes": ["DFT reaches this structure both by itself and after a learned potential has taken the relaxation's first steps. No distortion of lower symmetry was looked for, except any that an order of spins or orbitals brings, so the crystal may be unstable against one.", "Through its 2 Se and 6 F, Y1 shares edges with 6 Y, and corners with 6 Y. Through its 6 Se, Y2 shares edges with 6 Y, and corners with 6 Y (Y–Se–Y 124°).", "Another structure of this formula, one from the Materials Project in space group P2_1/m, lies 23 meV per atom below the crystal. That structure has a formation energy of −3.203 eV per atom and 21.4 Å³ per atom, and is listed with 24 atoms in its primitive cell. On its own mesh of k-points, that structure's gap is 2.6 eV in r²SCAN. The Materials Project or the COD lists a sample in that space group.", "No moments survive from a start with parallel spins.", "The band gap is indirect, from Γ to the zone-boundary point k = (0, 0.5, 1). The least direct gap lies at the zone-boundary point k = (0, 0.5, 1). Here k is in the reciprocal axes of the conventional cell."]}, "run_times": {"relaxation_and_ground_state": ["The learned potential PET-MAD, first guess at the structure, which DFT may not use (6 atoms): 17 s on 4 vCPUs (AMD EPYC).", "r²SCAN single point, 3 runs (6 atoms): from 6 s (392 k-points) to 7 s (100 k-points, spin-polarised) on 4 vCPUs, summing to 20 s.", "r²SCAN relaxation, 2 runs (6 atoms): 7 s (100 k-points, 5 steps) and 8 s (64 k-points, 6 steps) on 4 vCPUs (AMD EPYC).", "r²SCAN single point with band energies, 2 runs (6 atoms, 100 k-points): 6 s (bands at 50 k-points) and 7 s (bands at 8 k-points) on 4 vCPUs (AMD EPYC).", "Together these used 4.3 vCPU-minutes."]}}